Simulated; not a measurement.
{"formula": "AgFe(CO3)2", "space_group": "R-3", "property": "band gap", "method": {"name": "HSE06, without phonons or spin–orbit coupling", "program": "dft", "known_error": "In our tests on 44 magnetic insulators of 3d metals, HSE06 missed the measured gap, mostly an edge of absorption, by 0.7 eV on average, and was usually too wide."}, "notes": ["Whether the gap is direct is judged in the zone of the magnetic cell, which is twice as large as the crystal's primitive cell and folds its bands.", "Excitations within a partly filled d shell can absorb light far below this gap.", "The remaining notes are on the crystal's structure and ground state.", "A non-collinear magnetic order, of which none was calculated, may be lower.", "r²SCAN+U can choose the wrong magnetic order, or give one to a crystal that really has none."], "structure": {"cell": {"a": 4.797, "c": 16.345}, "sites": [["Ag", "3a", 0, 0, 0], ["Fe", "3b", 0, 0, 0.5], ["C", "6c", 0, 0, 0.2366], ["O", "18f", 0.0418, 0.2861, 0.2378]], "relaxed_in": "r²SCAN+U (U = 2.5 eV on Fe)", "starting_structure": "a calculated one from the Alexandria database"}, "values": {"band_gap_eV": 2.63, "gap_type": "indirect", "least_direct_gap_eV": 2.69, "sizes_of_the_largest_moments_within_atomic_spheres_μB": {"Fe": 4.09}}, "ground_state": {"method": "r²SCAN+U", "program": "dft", "energy_above_hull_meV_per_atom": 0, "band_gap_eV": 1.54, "magnetic_order": "antiferromagnetic"}, "run_times": {"this_property": ["HSE06 single point with band energies (20 atoms, 45 k-points, bands at 9 k-points, spin-polarised): 61 s on 16 vCPUs (AMD EPYC)."]}}